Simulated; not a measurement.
{"material": "amorphous SiO₂/largely crystalline HfO₂ with an oxide layer of 75% Ga and 25% Sc", "family": "dipole layers between amorphous silica and largely crystalline hafnia", "design": {"dopant": "Sc", "codopant": "Ga", "share": 75}, "added_cations_1e14_per_cm2": {"Ga": 5.44, "Sc": 1.81}, "method": "Learned potentials made this structure. NEP89 quenched the two films, and PET-MAD relaxed them, and then, with every mass set to 25 u, melted the middle of the stack at 5000 K, held it at 3200 K for 4.5 ps, cooled it to 1400 K in 9 ps and then to 100 K, and relaxed it. r²SCAN at 500 eV (PAW, Γ point, dipole correction) then relaxed it for up to 12 steps, towards 0.12 eV/Å. Atoms tagged 0 stayed where the potentials put them, and those tagged 2 moved as one body. The undoped stacks' and crystalline oxides' values were calculated beforehand in the DFT code, with the same PAW files. A threshold shift is the vacuum step of a blank, which is the same stack with a layer of HfO₂, less this stack's.", "check_against_measurements": "This method missed its check: for six elements, differences between mean shifts were 0.32 V off, where 0.25 was allowed and predicting no change gives 0.44. That supports a large change's direction, and not its size. The other quantities are unchecked. No measured shift was compared for Ga. Measured with Sc alone, in other stacks: −0.05 V for a whole film of its oxide, with fixed charge taken out (Adachi et al., ECS Transactions 11(4), 157, 2007).", "limits": "There is no silicon channel, gate metal or fixed charge, and the layer was put at the interface by hand. The potentials have no explicit long-range electrostatics. PET-MAD's energies favour large dipoles more than r²SCAN's do, so it probably exaggerates differences between layers. The slab's free faces can set its gap. The melt's height is fixed by an assumed volume for each oxide, which the added thickness mostly repeats.", "note": "This is one small glass. Its step scatters from glass to glass by 0.6 to 1.2 V, depending on the layer, so only the mean of many is a prediction. A state's shares are as the DFT code divides it among the atoms, and another division would give other shares.", "zero_of_the_shifts": "The blank only adds HfO₂ to HfO₂, which should shift nothing, yet its vacuum step lies 0.26 ± 0.05 V from that of the stack with no layer, for an unknown cause. So the zero of these shifts is unsure by about that much, and those from the blank were mostly more negative than the measured ones.", "threshold_shift_of_all_cells_V": {"mean": 0.043, "standard_error": 0.068, "cells": 127, "mean_from_the_stack_with_no_layer": 0.308}, "r2SCAN": {"vacuum_step_hafnia_less_silica_eV": -1.291, "slab_gap_eV": 4.033, "highest_filled_state_shares": {"Si": 0.0, "O": 0.95, "Hf": 0.04, "Sc": 0.0, "Ga": 0.0}, "lowest_empty_state_shares": {"Si": 0.07, "O": 0.59, "Hf": 0.03, "Sc": 0.02, "Ga": 0.3}, "threshold_shift_V": -1.111, "largest_force_left_eV_per_angstrom": 0.078, "dopants": {"Ga": {"effective_coordination_number": 3.99, "oxygen_bond_angstrom": 1.854, "share_of_its_oxygens_on_Si": 0.53, "share_of_its_oxygens_on_Hf": 0.47}, "Sc": {"effective_coordination_number": 4.51, "oxygen_bond_angstrom": 2.044, "share_of_its_oxygens_on_Si": 0.4, "share_of_its_oxygens_on_Hf": 0.6}}, "Si_O_Si_bridges": 42, "oxygens_on_one_Si": 12, "O_O_bonds": 0}, "structure_from_the_learned_potentials": {"cell_angstrom": [10.5, 10.5, 29.0], "elements": "Si O O O O O Si Si Si O O Si O O O O Si O Si O O Si Si O O O Si O O Si O O Si Si O Si O Si O O Si Si Si O O O O O Si O O O O O O O O O Si O O O Si O Si O Si O O O Si O Hf Hf Hf O O O O O O O O O O O O Hf Hf Hf O O Hf Hf Hf O Hf Hf O Hf Hf O O O O O Hf O O O Hf Hf O Hf O O O Hf O Hf O O O O O O O O Hf O O O O O O Hf Hf Hf O Hf O O O O O O Sc O O Ga O Sc O O Ga O Ga O O O Ga Ga O Ga", "tags": "11100010111010010101100000010100011110001100100101010010101101101001010122221122211221111112112221212121112211112111221221111222221221212221112211111111111111111111", "positions_angstrom": [[9.229, 5.158, 11.619], [8.919, 5.088, 10.052], [4.087, 0.725, 9.991], [1.648, 9.165, 5.827], [3.771, 7.743, 5.449], [7.476, 1.032, 6.09], [3.402, 3.283, 13.681], [8.667, 5.42, 8.503], [7.53, 1.054, 14.675], [2.015, 0.369, 12.162], [5.897, 6.615, 16.146], [5.131, 8.196, 6.236], [10.12, 9.984, 12.793], [7.151, 5.95, 8.383], [3.136, 3.356, 7.392], [6.383, 7.304, 13.003], [9.757, 3.975, 6.48], [8.332, 4.254, 12.611], [4.71, 3.02, 7.364], [6.638, 0.978, 10.539], [1.882, 4.156, 9.688], [0.182, 9.459, 6.443], [2.316, 7.725, 6.145], [6.136, 0.165, 8.112], [9.752, 8.157, 6.105], [8.655, 4.036, 7.669], [6.038, 0.501, 6.552], [1.229, 8.567, 11.143], [9.465, 2.635, 5.675], [1.748, 4.556, 11.259], [4.958, 1.707, 6.426], [1.26, 6.576, 5.726], [10.224, 6.617, 6.29], [2.542, 7.621, 11.329], [4.646, 4.213, 14.136], [5.501, 1.16, 9.338], [7.815, 7.42, 17.83], [5.891, 5.716, 7.394], [1.317, 1.88, 8.694], [0.708, 3.971, 7.198], [6.715, 10.434, 11.768], [8.464, 4.024, 14.23], [0.189, 0.71, 8.852], [9.818, 6.382, 7.862], [7.116, 0.602, 13.174], [0.458, 9.828, 8.019], [9.933, 0.17, 5.727], [8.477, 8.336, 14.033], [9.016, 1.282, 6.443], [2.729, 3.675, 12.228], [6.062, 6.858, 6.22], [10.498, 0.325, 10.399], [9.345, 1.273, 8.064], [4.539, 5.926, 8.286], [3.594, 7.772, 10.093], [2.402, 7.455, 7.755], [8.897, 6.728, 12.025], [9.585, 5.311, 5.552], [0.749, 10.051, 11.619], [2.138, 6.09, 11.343], [4.741, 8.423, 7.807], [3.246, 7.946, 12.728], [9.681, 9.504, 14.265], [5.104, 2.772, 8.908], [7.844, 7.828, 12.554], [5.697, 9.625, 5.729], [1.774, 3.389, 8.263], [0.221, 4.551, 11.797], [5.662, 4.224, 6.794], [8.855, 0.174, 15.084], [3.788, 7.325, 8.562], [7.648, 9.111, 11.559], [4.382, 4.527, 23.111], [7.883, 9.78, 23.129], [6.132, 1.863, 22.015], [7.882, 0.748, 21.737], [2.498, 7.437, 19.871], [7.873, 2.588, 14.613], [6.134, 8.485, 23.499], [4.384, 3.274, 21.526], [7.886, 8.529, 21.544], [9.634, 9.92, 19.745], [2.793, 9.923, 19.316], [6.13, 5.674, 23.544], [6.129, 0.429, 23.551], [4.413, 1.806, 17.988], [9.719, 2.099, 19.833], [2.464, 6.273, 17.993], [4.455, 8.653, 19.433], [6.16, 6.069, 18.215], [6.228, 7.391, 19.887], [4.382, 0.747, 21.729], [9.532, 6.089, 18.289], [0.897, 3.527, 19.406], [4.382, 9.781, 23.126], [0.882, 0.748, 21.73], [0.882, 4.529, 23.117], [7.867, 3.504, 19.402], [4.385, 8.527, 21.543], [6.24, 0.764, 18.157], [7.881, 4.527, 23.115], [5.027, 9.536, 17.623], [2.632, 0.431, 23.547], [7.914, 2.098, 17.916], [6.161, 9.941, 19.727], [6.179, 2.092, 19.826], [2.634, 7.117, 22.024], [9.629, 3.235, 23.49], [9.611, 4.605, 19.753], [0.878, 2.308, 17.677], [4.469, 3.401, 19.277], [0.933, 8.861, 19.436], [9.635, 8.488, 23.5], [7.882, 8.766, 19.435], [0.691, 4.882, 17.88], [7.976, 10.111, 17.852], [7.883, 6.003, 21.731], [9.632, 1.866, 22.019], [1.938, 5.812, 15.96], [9.634, 7.118, 22.025], [2.634, 5.676, 23.544], [0.779, 10.253, 17.857], [0.689, 7.431, 18.012], [9.53, 7.383, 19.894], [2.543, 2.136, 19.791], [2.634, 3.236, 23.482], [0.878, 3.275, 21.533], [9.634, 0.43, 23.551], [2.632, 1.864, 22.013], [7.882, 3.275, 21.529], [2.801, 4.608, 19.199], [9.632, 5.676, 23.545], [0.884, 6.0, 21.73], [0.394, 8.9, 15.064], [0.883, 8.526, 21.543], [9.584, 0.818, 18.266], [0.882, 9.782, 23.125], [6.133, 7.118, 22.023], [6.131, 3.233, 23.484], [2.485, 0.96, 17.985], [5.042, 4.428, 17.336], [7.897, 4.902, 17.883], [4.384, 6.0, 21.726], [2.632, 8.488, 23.497], [2.356, 3.076, 14.861], [6.082, 4.616, 19.685], [0.992, 4.034, 15.922], [4.786, 9.365, 14.665], [9.676, 6.551, 16.176], [3.716, 0.63, 11.746], [4.121, 1.736, 13.341], [7.83, 6.975, 15.672], [4.341, 6.962, 18.292], [3.195, 0.405, 16.096], [3.907, 9.082, 16.253], [5.171, 9.898, 12.041], [4.538, 0.751, 14.886], [9.959, 4.11, 14.76], [2.587, 8.044, 16.699], [7.419, 5.067, 14.94], [0.882, 7.417, 15.979], [4.912, 8.358, 13.137], [6.231, 0.94, 15.69], [5.533, 4.874, 15.561]]}, "structure_after_r2SCAN": {"cell_angstrom": [10.5, 10.5, 29.0], "elements": "Si O O O O O Si Si Si O O Si O O O O Si O Si O O Si Si O O O Si O O Si O O Si Si O Si O Si O O Si Si Si O O O O O Si O O O O O O O O O Si O O O Si O Si O Si O O O Si O Hf Hf Hf O O O O O O O O O O O O Hf Hf Hf O O Hf Hf Hf O Hf Hf O Hf Hf O O O O O Hf O O O Hf Hf O Hf O O O Hf O Hf O O O O O O O O Hf O O O O O O Hf Hf Hf O Hf O O O O O O Sc O O Ga O Sc O O Ga O Ga O O O Ga Ga O Ga", "tags": "11100010111010010101100000010100011110001100100101010010101101101001010122221122211221111112112221212121112211112111221221111222221221212221112211111111111111111111", "positions_angstrom": [[9.27, 5.166, 11.592], [8.936, 5.089, 10.036], [4.09, 0.703, 9.932], [1.648, 9.165, 5.827], [3.771, 7.743, 5.449], [7.476, 1.032, 6.09], [3.454, 3.255, 13.563], [8.667, 5.42, 8.503], [7.536, 1.054, 14.588], [2.063, 0.366, 12.132], [5.857, 6.654, 15.959], [5.131, 8.196, 6.236], [10.129, 10.065, 12.746], [7.151, 5.95, 8.383], [3.136, 3.356, 7.392], [6.46, 7.285, 12.9], [9.757, 3.975, 6.48], [8.332, 4.265, 12.53], [4.71, 3.02, 7.364], [6.651, 1.016, 10.51], [1.89, 4.205, 9.648], [0.182, 9.459, 6.443], [2.316, 7.725, 6.145], [6.136, 0.165, 8.112], [9.752, 8.157, 6.105], [8.655, 4.036, 7.669], [6.038, 0.501, 6.552], [1.238, 8.566, 11.159], [9.465, 2.635, 5.675], [1.769, 4.558, 11.226], [4.958, 1.707, 6.426], [1.26, 6.576, 5.726], [10.224, 6.617, 6.29], [2.55, 7.618, 11.338], [4.675, 4.232, 13.952], [5.507, 1.167, 9.319], [7.8, 7.423, 17.617], [5.891, 5.716, 7.394], [1.317, 1.88, 8.694], [0.708, 3.971, 7.198], [6.75, 10.411, 11.682], [8.441, 4.016, 14.145], [0.189, 0.71, 8.852], [9.818, 6.382, 7.862], [7.161, 0.529, 13.105], [0.458, 9.828, 8.019], [9.933, 0.17, 5.727], [8.488, 8.412, 13.934], [9.016, 1.282, 6.443], [2.75, 3.62, 12.126], [6.062, 6.858, 6.22], [10.519, 0.329, 10.39], [9.345, 1.273, 8.064], [4.539, 5.926, 8.286], [3.593, 7.76, 10.093], [2.402, 7.455, 7.755], [8.987, 6.745, 11.998], [9.585, 5.311, 5.552], [0.782, 10.067, 11.605], [2.156, 6.086, 11.376], [4.741, 8.423, 7.807], [3.282, 7.953, 12.719], [9.695, 9.56, 14.202], [5.104, 2.772, 8.908], [7.906, 7.848, 12.458], [5.697, 9.625, 5.729], [1.774, 3.389, 8.263], [0.247, 4.534, 11.768], [5.662, 4.224, 6.794], [8.894, 0.24, 15.035], [3.788, 7.325, 8.562], [7.701, 9.104, 11.432], [4.37, 4.533, 22.893], [7.87, 9.786, 22.911], [6.12, 1.869, 21.796], [7.87, 0.754, 21.519], [2.473, 7.439, 19.655], [7.774, 2.602, 14.481], [6.122, 8.491, 23.281], [4.371, 3.28, 21.308], [7.874, 8.535, 21.326], [9.614, 9.922, 19.53], [2.783, 9.915, 19.089], [6.118, 5.68, 23.326], [6.117, 0.434, 23.332], [4.404, 1.809, 17.76], [9.722, 2.097, 19.605], [2.461, 6.268, 17.796], [4.441, 8.656, 19.234], [6.146, 6.079, 18.025], [6.226, 7.393, 19.676], [4.37, 0.753, 21.511], [9.521, 6.085, 18.08], [0.89, 3.517, 19.199], [4.37, 9.787, 22.908], [0.87, 0.754, 21.512], [0.87, 4.534, 22.899], [7.853, 3.509, 19.188], [4.373, 8.533, 21.325], [6.224, 0.758, 17.972], [7.869, 4.533, 22.897], [5.034, 9.521, 17.442], [2.62, 0.437, 23.329], [7.899, 2.097, 17.71], [6.147, 9.945, 19.548], [6.163, 2.101, 19.614], [2.622, 7.123, 21.806], [9.617, 3.241, 23.272], [9.597, 4.604, 19.537], [0.904, 2.336, 17.437], [4.459, 3.402, 19.057], [0.915, 8.866, 19.219], [9.623, 8.493, 23.282], [7.863, 8.769, 19.231], [0.694, 4.895, 17.698], [7.948, 10.104, 17.655], [7.871, 6.008, 21.513], [9.62, 1.872, 21.8], [1.913, 5.773, 15.752], [9.622, 7.124, 21.807], [2.622, 5.682, 23.326], [0.765, 10.268, 17.659], [0.674, 7.437, 17.794], [9.519, 7.384, 19.676], [2.53, 2.123, 19.574], [2.622, 3.242, 23.264], [0.866, 3.281, 21.315], [9.621, 0.436, 23.333], [2.62, 1.87, 21.795], [7.87, 3.281, 21.311], [2.791, 4.597, 19.002], [9.62, 5.682, 23.327], [0.872, 6.006, 21.512], [0.407, 8.919, 14.963], [0.871, 8.532, 21.325], [9.56, 0.804, 18.049], [0.87, 9.788, 22.907], [6.121, 7.124, 21.805], [6.119, 3.239, 23.266], [2.478, 0.953, 17.768], [5.005, 4.442, 17.137], [7.877, 4.909, 17.682], [4.372, 6.006, 21.508], [2.62, 8.494, 23.279], [2.436, 3.026, 14.76], [6.064, 4.62, 19.478], [1.013, 3.967, 15.788], [4.887, 9.359, 14.54], [9.658, 6.55, 15.961], [3.756, 0.607, 11.686], [4.198, 1.722, 13.233], [7.81, 7.011, 15.511], [4.327, 6.953, 18.12], [3.182, 0.328, 15.91], [3.938, 9.018, 16.075], [5.214, 9.852, 11.921], [4.562, 0.726, 14.782], [9.934, 4.029, 14.679], [2.607, 7.988, 16.489], [7.411, 5.084, 14.824], [0.882, 7.381, 15.782], [4.98, 8.328, 13.037], [6.244, 0.917, 15.597], [5.526, 4.91, 15.383]]}, "run_times": ["melt and quench of 2 cells with the learned potential PET-MAD, 64 runs (164 atoms): 2,055 to 5,384 s each on 4 vCPUs (AMD EPYC, Intel Xeon).", "r²SCAN relaxation, 128 runs (164 atoms): 103 to 858 s each on 16 vCPUs (AMD EPYC, Intel Xeon).", "HSE06 single point, 4 runs (164 atoms): 388 to 704 s each on 16 vCPUs (AMD EPYC, Intel Xeon)."]}